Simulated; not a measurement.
{"formula": "Ac2MnSbS6", "space_group": "P2_1/c", "property": "plasma frequency and Fermi velocity", "method": {"name": "r²SCAN", "program": "The DFT code and BoltzTraP2 26.3.1", "known_error": "In our tests on 28 metals, its plasma frequencies missed the measured ones by 13% in the median and were mostly too high, most of all in the magnets Fe and FeSn, at 1.7 and 2.6 times the measured."}, "notes": ["BoltzTraP2 interpolated the bands from 342 irreducible k-points. The sums over the Fermi surface are at 300 K, without spin–orbit coupling. The plasma frequency is Drude's, unscreened. All electrons are taken to have one mean free path λ, which isn't calculated. Correlations that make electrons heavier are left out.", "These are the figures of the magnetic order that is given, and can change much with that order.", "The remaining notes are on the crystal's structure and ground state.", "Without a U, r²SCAN can turn an insulating sulfide or selenide with moments into a metal, as r²SCAN did GaV₄S₈ in our tests, though most such metals had no gap in HSE06 either.", "r²SCAN can give a metal moments that are too large, or that the real one lacks, and can choose the wrong order."], "caution": "Some of these results are doubtful; see the notes after them.", "structure": {"cell": {"a": 6.715, "b": 7.358, "c": 11.799, "beta": 124.31}, "sites": [["Mn", "2a", 0, 0, 0], ["Ac", "4e", 0.2183, 0.0923, 0.7493], ["Sb", "2d", 0.5, 0, 0.5], ["S", "4e", 0.1295, 0.1947, 0.4499], ["S", "4e", 0.2593, 0.6857, 0.4518], ["S", "4e", 0.3427, 0.0184, 0.2419]], "relaxed_in": "r²SCAN", "starting_structure": "a calculated one from the Alexandria database"}, "values": {"plasma_frequency_eV": 0.87, "rms_fermi_velocity_1e5_m_per_s": 2.35, "resistivity_times_mean_free_path_1e-16_ohm_m2": 183, "lowest_plasma_frequency_eV": 0.73, "highest_plasma_frequency_eV": 0.98, "resistivity_times_mean_free_path_along_best_axis_1e-16_ohm_m2": 168, "resistivity_times_mean_free_path_along_worst_axis_1e-16_ohm_m2": 211, "spin_polarisation_of_current_percent": 62}, "ground_state": {"method": "r²SCAN", "program": "dft", "energy_above_hull_meV_per_atom": 14, "magnetic_order": "ferromagnetic"}, "notes_on_the_results": {"notes": ["The plasma frequency is 0.98 eV along b, 0.88 at 4° from the normal to the ab plane and 0.73 at 4° from a, with a root mean square of 0.87.", "The resistivity times λ is 168 × 10⁻¹⁶ Ω m² along b, 176 at 27° from [101] and 211 at 8° from [10−1], with a harmonic mean of 183.", "The mean plasma frequency is 0.78 eV for the majority spin and 0.38 eV for the minority spin, which add in squares. In these sums the two spins have 0.07 and 0.06 states per eV and atom, with root-mean-square velocities of 2.90 and 1.49 × 10⁵ m/s. With one relaxation time, the current's spin polarisation is 62%, in favour of the majority spin.", "In this method it has few carriers, whose number rests on a slight overlap of the bands, so these figures are only rough."]}, "run_times": {"this_property": ["r²SCAN single point with band energies, 5 runs (20 atoms, 200 k-points, spin-polarised): from 4.2 min (bands at 54 k-points) to 8.9 min (bands at 320 k-points) on 16 vCPUs (Intel Xeon), summing to 31 min.", "BoltzTraP2, band interpolation and Boltzmann transport, 3 runs (20 atoms, 7 bands): from 2 s (54 irreducible k-points) to 3 s (342 irreducible k-points) on 4 vCPUs (AMD EPYC), summing to 7 s.", "Together these used 8.4 vCPU-hours."]}}